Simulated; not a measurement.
{"property": "adsorption energy", "adsorbate": "EtOH", "adsorbate_name": "ethanol", "adsorbate_formula": "C2H6O", "surface": "bare Ta(110)", "series": ["Adsorption of water and the alcohols, ROH, on bare Ta(110), changing the group R", "Adsorption of ethyl compounds, EtX, on bare Ta(110), changing the head group X", "Adsorption of EtOH on the close-packed faces of bare metals, changing the metal"], "definition": "The energy of the slab with one adsorbate, less those of the relaxed clean slab and the free adsorbate, so that a negative one means binding. It has no zero-point, thermal or spin–orbit term.", "method": "Plane-wave PAW DFT, with a dipole correction and Gaussian smearing of 0.2 eV, extrapolated to none. r²SCAN+rVV10 relaxed the slabs at a cutoff of 570 eV with a shifted 3×3 mesh. rev-vdW-DF2 and vdW-DF2 each relaxed the lowest structure and its references again, with no search of its own (so a looser form may be lower in it) and with the slab scaled to its own lattice, at 510 eV (570 for vdW-DF2). The free adsorbate is in a box, at Γ with 0.01 eV of smearing, relaxed from a conformer that the learned potential OrbMol chose. The DFT code's cutoffs are the middle of a smooth edge, and its single points have its search for lower electronic states. The slab's runs have no spin.", "slab": "The slab was cut from the bulk crystal, with 4 atomic layers. The lowest 2 are held at the bulk's places. Its cell has 64 Ta, and one adsorbate on one side, which is 0.81 per nm².", "search": "The learned potential PET-MAD with D3 and another learned potential proposed poses from 240 starts and 48 further moves. DFT took a few steps in 11 trials, and went on to relax 4. The search was for the whole molecule, and didn't look for its reactions, whose products may lie much lower. Starts were put in contact, so a barrier may lie between the gas and a structure here.", "known_errors": "Against 16 measured energies of NH₃ and small organic molecules on Cu, Ag, Au and Pt, r²SCAN+rVV10 failed our check. It missed them by 0.22 eV on average (31% of their mean), always binding too strongly, and changes between like cases by 0.22 eV (42%). The other methods' errors in the energies were 11% in rev-vdW-DF2, 34% in vdW-DF2 and 55% in RPBE (4 cases). Against the RPA on its own structures, on Cu, Ru, Mo and TiN, r²SCAN+rVV10 bound molecules more strongly by 0.42 eV on average (44%, in 38 cases), and atoms and radicals by 0.45 eV (12%, in 17). rev-vdW-DF2 did so by 21% and 13%. In 70 random cases, two searches that were at least as thorough as this one differed by over 0.05 eV in five (by up to 1.2 eV, or about 50%), and in a sixth only one of them found a minimum with the molecule whole. So a lower structure is missed in a few per cent or more. In 25 cases, 1.3 to 2 times the area moved the energy by 0.02 eV on average (1%), and 0.19 at most. On ten metallic faces two more held layers moved CO's and O's energies by 0.06 eV on average (2%), and by 0.13 at most.", "adsorption_energy_eV": {"r²SCAN+rVV10": -1.24, "rev-vdW-DF2": -1.01, "vdW-DF2": -0.75}, "agreement": "The 3 functionals agree on the sign. They span 0.49 eV, or 40% of r²SCAN+rVV10's value.", "lower_product_from_another_start": {"about": "So in r²SCAN+rVV10 the whole adsorbate is at best metastable. The barrier to this wasn't calculated and may be high, and other products may lie lower.", "binding": "It is split into C2H5O (bonded to the surface's Ta) and H (bonded to the surface's Ta). Within the adsorbate 1 O–H bond opened.", "energy_from_the_same_zero_eV": {"r²SCAN+rVV10": -3.86, "rev-vdW-DF2": -3.36, "vdW-DF2": -3.06}}, "log10_of_the_desorption_rate_per_s": {"about": "Only an estimate, which takes the binding energy for the barrier. Its prefactor of 1e16 per second is assumed, and could be off by two or three powers of ten. Each 0.1 eV of error in the energy is about another, and r²SCAN+rVV10 mostly binds too strongly, so the true rate is probably higher, and may lie outside the range. A reaction may come first.", "150 °C": {"r²SCAN+rVV10": 1, "range_over_the_functionals": [1, 7]}, "300 °C": {"r²SCAN+rVV10": 5, "range_over_the_functionals": [5, 9]}}, "in_r²SCAN+rVV10": {"geometry": {"about": "A bond here is a distance within 0.4 Å of the sum of two covalent radii, or 0.3 Å with H.", "binding": "Its O is bonded to 2 Ta of the surface.", "bonds_to_the_surface": {"adsorbate O (which had bonds to 1 C and 1 H) to surface Ta": {"ang": [2.36, 2.39], "bond_index_ICOBI": [0.23, 0.21]}}, "height_of_its_lowest_O_over_the_outermost_Ta_ang": 1.92, "its_most_changed_bonds_free_and_adsorbed_ang": {"C–O": [[1.426, 1.485]], "O–H": [[0.96, 0.979]]}, "angles_free_and_adsorbed_deg": {"at its bonded O": [[108.3], [109.6]]}, "largest_move_in_the_slab_but_for_H_ang": {"Ta": 0.11}, "shortest_distance_to_its_periodic_images_ang": 8.34}, "parts_of_the_energy_eV": {"straining_the_slab": 0.11, "straining_the_adsorbate": 0.09, "joining_the_two_in_those_shapes": -1.44}, "rVV10's_term_within_the_whole_eV": -0.31, "bader_charges_e": {"net_on_the_adsorbate's_atoms": -0.09, "at_its_closest_bonds_before_and_after": {"adsorbate O (which had bonds to 1 C and 1 H)": [-1.11, -1.24], "surface Ta": [-0.13, 0.06]}}, "dipole_of_the_free_adsorbate_debye": 1.54, "work_function_clean_and_covered_eV": [4.98, 4.08], "d_band_centre_of_the_clean_site_from_the_fermi_level_eV": {"Ta": 1.24}, "other_relaxed_structures": [{"binding": "Its O is bonded to 1 Ta of the surface.", "closest_bonds": ["adsorbate O (which had bonds to 1 C and 1 H) to surface Ta, 2.19 Å"], "energy_from_the_same_zero_eV": -1.13}], "structure": {"about": "In Å, from the slab's nearest atom, with z along the outward normal.", "cell_ang": [[11.41, 0.0, 0.0], [-3.803, 10.757, 0.0], [0.0, 0.0, 28.0]], "adsorbate": ["C -1.31 2.36 3.92", "C -1.24 1.12 3.07", "O -0.41 1.39 1.87", "H -1.77 3.18 3.37", "H -0.33 2.67 4.26", "H -1.93 2.15 4.80", "H -0.79 0.27 3.57", "H -2.21 0.84 2.66", "H 0.51 1.56 2.13"], "nearest_atoms_of_the_slab": ["Ta 0.00 0.00 0.00", "Ta -0.98 2.78 0.00", "Ta 1.99 2.74 -0.10", "Ta -2.96 0.04 -0.10", "Ta 2.83 0.03 -0.05", "Ta -3.81 2.76 -0.06", "Ta -1.91 5.42 -0.05", "Ta 0.94 1.38 -2.27", "Ta -1.91 1.40 -2.27", "Ta -1.89 -2.64 -0.06"]}}, "as_the_other_functionals_relaxed_it": {"rev-vdW-DF2": {"lattice_longer_by_percent": 0.2, "bond_from_its_O_to_Ta_ang": 2.38}, "vdW-DF2": {"lattice_longer_by_percent": 2.7, "bond_from_its_O_to_Ta_ang": 2.5}}, "orbital_levels_from_the_vacuum_eV": {"about": "An empty level within 1.2 eV of the vacuum is left out.", "r²SCAN+rVV10": {"free_adsorbate": {"highest_filled": -6.51}}}, "runs_below": "They are those on the slab with its adsorbate, and any that ran out of memory. The references' had like inputs, and are left out with their warnings. The first steps were stopped after six on purpose, which the DFT code can call a failure.", "run_times": ["relaxations with a learned potential, and not DFT (73 atoms): 18 s on one shared H100.", "search for poses with the learned potential PET-MAD-S 1.6.0 and D3 (73 atoms): 772 s on 16 vCPUs (AMD EPYC).", "run in the DFT code that needed more memory, 15 runs: 179 to 841 s each on 8 vCPUs (AMD EPYC).", "r²SCAN+rVV10 first steps from several poses in the DFT code, 4 runs (73 atoms): 677 to 2,484 s each on 16 vCPUs (AMD EPYC, Intel Xeon).", "r²SCAN+rVV10 relaxation, 4 runs (73 atoms): 236 to 2,011 s each on 16 vCPUs (AMD EPYC).", "r²SCAN+rVV10 single point, 3 runs (73 atoms): 516 to 894 s each on 16 vCPUs (AMD EPYC).", "rev-vdW-DF2 relaxation, 2 runs (73 atoms): 528 to 1,125 s each on 16 vCPUs (AMD EPYC).", "rev-vdW-DF2 single point, 2 runs (73 atoms): 141 to 190 s each on 16 vCPUs (AMD EPYC).", "vdW-DF2 relaxation, 2 runs (73 atoms): 641 to 678 s each on 16 vCPUs (AMD EPYC).", "vdW-DF2 single point, 2 runs (73 atoms): 227 to 234 s each on 16 vCPUs (AMD EPYC)."]}